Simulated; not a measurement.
{"formula": "RbTmS2", "space_group": "R-3m", "property": "lattice thermal conductivity", "of": {"temperature_K": 600}, "method": {"name": "the phonons' Boltzmann equation with three-phonon, four-phonon and isotope scattering, and wave-like tunnelling between branches, on forces from r²SCAN+rVV10", "program": "Our DFT code, phono3py 4.13 and FourPhonon 1.3, with our own scripts for the force constants", "known_error": "In our test of r²SCAN near 300 K on 44 crystals that are bonded in three dimensions, it lay typically 13% above single crystals' measured values and 50% above polycrystals', and one in ten was off by a factor of 2."}, "notes": ["The conductivity is a mean over directions, for the perfect lattice as it is at 0 K, whether or not that survives to this temperature.", "The force constants were fitted to the forces in 108 randomly displaced supercells, with Born charges found by perturbation theory in our DFT code with r²SCAN.", "The strongest bonds set the cubic forces' share, which says little of a loosely held atom.", "The carriers' medians are weighted by the heat that each mode carries, and that of the free path needn't be the product of the other two. These medians follow whichever modes still carry the heat, so more scattering can raise them.", "Branches are counted from the lowest at each wavevector.", "The phonons' mesh has 3,969 wavevectors, and a listed mode's share of the heat is that of all its equivalent wavevectors together. The modes nearest Γ also stand for the longer waves that the mesh misses, so their shares, and those of the lowest frequencies, depend on the mesh. The four-phonon rates are sampled at random, so the lifetime and share of a mode that is scattered mostly that way can be far off.", "Tunnelling between branches is in the conductivity, and is left out of the shares of the heat and of the medians.", "The 4f levels of Tm, which scatter phonons and hold heat in a real crystal, are left out.", "Wavevectors q are in the reciprocal axes of the conventional cell.", "Our tests of these vibrations against measurement had no crystal with a partly filled 4f shell in the core.", "The remaining notes are on the crystal's structure and ground state.", "Tm is calculated as trivalent, with its 4f electrons held in the core, so their moment and levels are left out. Its PAW file is pslibrary's, regenerated with an added f projector that was set by agreement with VASP.", "Tm's empty 4f level may really lie below the conduction band, and narrow the gap.", "The gap in r²SCAN+rVV10 is usually too narrow, unless a real 4f level lies inside it."], "structure": {"cell": {"a": 3.978, "c": 22.794}, "sites": [["Rb", "3a", 0, 0, 0], ["Tm", "3b", 0, 0, 0.5], ["S", "6c", 0, 0, 0.2304]], "relaxed_in": "r²SCAN+rVV10", "starting_structure": "a measured one from the Crystallography Open Database"}, "values": {"conductivity_W_per_m_K": 2.3, "conductivity_by_axis_W_per_m_K": {"a": 2.6, "b": 2.6, "c": 1.5}, "isotopically_pure_conductivity_W_per_m_K": 2.3, "conductivity_in_100_nm_grains_W_per_m_K": 1.9, "conductivity_by_axis_within_one_100_nm_grain_W_per_m_K": {"a": 2.2, "b": 2.2, "c": 1.2}, "frequency_below_which_heat_is_carried_in_100_nm_grains_cm-1": {"50%": 62, "90%": 116}, "percent_of_heat_by_the_lowest_three_branches_in_100_nm_grains": 72, "lattice_thermal_diffusivity_mm2_per_s": 1.4, "isochoric_heat_capacity_MJ_per_m3_K": 1.57, "heat_carriers": {"median_free_path_nm": 13, "median_speed_km_per_s": 2.0, "median_lifetime_ps": 6.3, "percent_of_heat_capacity_that_carries_half_the_heat": 3.2}, "frequency_below_which_heat_is_carried_cm-1": {"50%": 57, "90%": 108}, "percent_of_heat_by_frequency_cm-1": {"0 to 25": 17, "25 to 50": 24, "50 to 75": 30, "75 to 100": 16, "100 to 125": 6, "125 to 150": 1, "150 to 175": 0, "175 to 200": 0, "200 to 225": 2, "over 225": 4}, "percent_of_heat_by_branch": {"1": 29, "2": 24, "3": 23, "4": 4, "5": 11, "6": 3, "7 to 12": 5}, "modes_that_carry_the_most_heat": [{"branch": 3, "at": "q = (1/21, 0, 0)", "equivalent_wavevectors": 6, "frequency_cm-1": 21, "speed_km_per_s": 4.5, "lifetime_ps": 28, "percent_of_heat": 2.8}, {"branch": 1, "at": "q = (0, 1/21, 1/3)", "equivalent_wavevectors": 6, "frequency_cm-1": 17, "speed_km_per_s": 2.6, "lifetime_ps": 63, "percent_of_heat": 2.1}, {"branch": 3, "at": "q = (0, 0, 1/3)", "equivalent_wavevectors": 2, "frequency_cm-1": 21, "speed_km_per_s": 4.2, "lifetime_ps": 52, "percent_of_heat": 1.9}, {"branch": 2, "at": "q = (1/21, 0, 1/3)", "equivalent_wavevectors": 6, "frequency_cm-1": 17, "speed_km_per_s": 2.6, "lifetime_ps": 57, "percent_of_heat": 1.8}, {"branch": 2, "at": "q = (1/21, 0, 0)", "equivalent_wavevectors": 6, "frequency_cm-1": 12, "speed_km_per_s": 2.8, "lifetime_ps": 39, "percent_of_heat": 1.5}, {"branch": 3, "at": "q = (0, 1/21, 1/3)", "equivalent_wavevectors": 6, "frequency_cm-1": 27, "speed_km_per_s": 4.0, "lifetime_ps": 17, "percent_of_heat": 1.2}, {"branch": 3, "at": "q = (1/21, 1/21, 0)", "equivalent_wavevectors": 6, "frequency_cm-1": 35, "speed_km_per_s": 4.2, "lifetime_ps": 17, "percent_of_heat": 1.2}, {"branch": 1, "at": "q = (1/21, 0, 1/3)", "equivalent_wavevectors": 6, "frequency_cm-1": 14, "speed_km_per_s": 2.1, "lifetime_ps": 48, "percent_of_heat": 1.0}], "heat_capacity_weighted_anharmonic_linewidth_percent_of_frequency": 3.5, "cubic_forces_at_classical_thermal_displacements_percent_of_harmonic": 28, "four_phonon_percent_of_heat_carrying_phonons_scattering": 19, "tunnelling_percent_of_conductivity": 5}, "ground_state": {"method": "r²SCAN+rVV10", "program": "our DFT code", "energy_above_hull_meV_per_atom": 0, "magnetic_order_without_4f_moments": "none"}, "notes_on_the_results": {"notes": ["The conductivity would be 30% higher without four-phonon scattering, and 4% lower in the relaxation-time approximation.", "Our own correction for the longest sound waves, which phono3py's mesh samples poorly, gives 6% of the conductivity.", "The grains' walls are taken to scatter every phonon. The conductivity in grains includes 0.11 W/(m K) of tunnelling, which was calculated again with the walls' scattering added to the modes' widths. The values by axis within one grain include tunnelling.", "Tunnelling isn't calculated again for the mean values without four-phonon scattering and with one isotope of each element, but is held at 0.11 W/(m K).", "By the fitted force constants, the lowest optical mode at Γ is 75 cm⁻¹, moving the atoms mostly perpendicular to c, with 71% of its kinetic energy on Rb and 28% on Tm; and the lowest mode of the waves that double the cell, at q = (0, 0, 3/2), is 41 cm⁻¹, moving the atoms mostly perpendicular to c, with 80% of its kinetic energy on Tm and 20% on S. A mode can be low because its atoms are heavy, so these shares needn't show which atom is held most loosely.", "A separate calculation of its harmonic spectrum, by frozen waves, found no imaginary mode at its own wavevectors."]}, "run_times": {"this_property": ["Drawing of randomly displaced supercells: 1 s on 4 vCPUs (Intel Xeon).", "Our DFT code, r²SCAN+rVV10 single point, 42 runs: from 8 s (32 atoms, 2×2×2 k-mesh) to 22 s (32 atoms, 24 k-points) on 16 vCPUs (AMD EPYC), summing to 8.6 min.", "Our DFT code, r²SCAN+rVV10 single point, 70 runs: from 9 s (16 atoms, 2×2×2 k-mesh) to 25 s (28 atoms, 8 k-points) on 4 vCPUs (AMD EPYC), summing to 19 min.", "Our DFT code, r²SCAN DFPT permittivity and Born charges with their ground state (4 atoms, 100 k-points, 240-point k-mesh for the field's response in a reduced basis, 1,920-point k-mesh for the sum of the electric susceptibility): 2.4 min on 4 vCPUs (AMD EPYC).", "phono3py and FourPhonon, phonon Boltzmann transport with three-phonon scattering and randomly sampled four-phonon processes, after a fit of force constants to given forces (4 atoms, 3,969 three-phonon q-points): 4.5 min on 16 vCPUs (AMD EPYC).", "Together these used 4.9 vCPU-hours."]}}